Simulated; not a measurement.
{"formula": "Ba3GaBi3", "space_group": "Cmce", "property": "spin–orbit splittings at the band edges", "method": {"name": "r²SCAN with spin–orbit coupling", "program": "dft", "known_error": "In our tests on 11 semiconductors with no atom heavier than tellurium, r²SCAN's split-off energies were typically 5% under the measured ones (in Carrier and Wei, arXiv:cond-mat/0403409), while its gaps are usually too narrow, and its spin splittings have had only one test against measurement (Sakano et al., arXiv:1205.3005)."}, "notes": ["The bands, and so the gap, were made self-consistent with spin–orbit coupling, with no atom moved.", "The ground state's gap with the coupling is from another run, whose band edges were sought in another way.", "The remaining notes are on the crystal's structure and ground state.", "The ground state's band edges weren't searched for again with spin–orbit coupling, so its gap with that may be too wide. The ground state's two gaps alone don't show whether spin–orbit coupling has inverted the bands.", "Without spin–orbit coupling, the gap in r²SCAN+rVV10 of a compound of Pb, Bi or Po can be far wider than the real one, as it is in PbTe and Bi₂Te₃."], "structure": {"cell": {"a": 21.532, "b": 7.276, "c": 14.325}, "sites": [["Ba", "8f", 0, 0.197, 0.1421], ["Ba", "16g", 0.1729, 0.2031, 0.873], ["Ga", "8d", 0.413, 0, 0], ["Bi", "8f", 0, 0.2044, 0.394], ["Bi", "16g", 0.1607, 0.2079, 0.6225]], "relaxed_in": "r²SCAN+rVV10", "starting_structure": "a calculated one from the Alexandria database"}, "values": {"r²SCAN_gap_without_the_coupling_eV": 0.24, "r²SCAN_gap_with_the_coupling_eV": 0.0}, "ground_state": {"method": "r²SCAN+rVV10", "program": "dft", "energy_above_hull_meV_per_atom": 0, "magnetic_order": "none"}, "notes_on_the_results": {"notes": ["With the coupling any gap is under 0.05 eV in this functional, so there are no band edges to tell of."]}, "run_times": {"this_property": ["r²SCAN single point (28 atoms, 12 k-points): 28 s on 4 vCPUs (AMD EPYC).", "r²SCAN single point (28 atoms, 45 k-points): 16 s on 16 vCPUs (AMD EPYC).", "r²SCAN single point with band energies, 2 runs (28 atoms, 24 k-points): 15 s (bands at 4 k-points) and 44 s (bands at 49 k-points) on 16 vCPUs (AMD EPYC).", "r²SCAN+SOC single point with band energies (28 atoms, 16 k-points, with a search for the band edges over many further k-points): 65 s on 16 vCPUs (AMD EPYC).", "Together these used 39 vCPU-minutes."]}}